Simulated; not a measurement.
{"conductor": "TaP (TaAs type)", "space_group": "I4_1md (109)", "shape": "a free-standing wire along [110]", "atoms_in_the_bare_cut's_repeat": "Ta18P18", "nominal_diameter_nm_at_r²SCAN's_lattice": 1.24, "series": ["The wires of TaP (TaAs type) along [110]", "Conductors' bare wires of about 1.25 nm in diameter"], "about": "The ballistic conductance counts the channels that are open along the current, with the atoms at rest. It's the most that this perfect periodic structure could pass, with ideal contacts, and isn't a resistivity: a real line conducts far less once it's longer than a mean free path, and roughness can scatter its surface's states most.", "method": "Plane-wave PAW DFT in VASP, in r²SCAN, PBEsol, RPBE and PBEsol+SOC, at 450 eV, with the datasets P and Ta_pv, about 11 Å of vacuum and no dipole correction. The structure is r²SCAN's, and in PBEsol and RPBE it's scaled evenly to that method's own bulk volume, without being relaxed again. PBEsol+SOC adds spin–orbit coupling to PBEsol's converged potential, without further self-consistency. The self-consistent run, which gives the work function, has a Gaussian smearing of 0.06 eV, and k-points that span 60 Å or more. In its fixed potential we took the bands and their slopes at 51 k-points in r²SCAN, on a mesh that is 3 times as fine near the Fermi level. Our own script then continued each level linearly across its cell of that mesh, found the chemical potential at 300 K, and averaged the number of open channels over the electrons' energies. The bulk's values are calculated likewise, along the same direction, with our tests' finer mesh and shorter step, which may still leave them a few per cent too high. The nominal diameter and cross-section are those of a cylinder that holds the conductor's atoms at the bulk's mean volume for an atom. The excess energy is at 0 K, over as much of the bulk crystal as its atoms make. 1 fΩ m² is 10⁻¹⁵ Ω m², and one quantum is 77.5 µS.", "structure_found_by": "Of the round cuts of about this diameter through the crystal, we took the one that breaks the fewest bonds for its girth and keeps near the formula, by a count of bonds and not by DFT. It keeps r²SCAN's bulk lattice along its axis, in the shortest repeat. PBEsol relaxed all its atoms, both as cut and from a shaken start with no symmetry. The shaken one ended no lower, to within 10 meV, so r²SCAN then relaxed the other. Longer repeats and other packings weren't searched, so it needn't be the lowest form, and a real wire might reconstruct or break up. r²SCAN's relaxation has 0.1 eV of smearing, and k-points that span 40 Å or more. With those it also tried a start with parallel moments and one with mixed signs. No moment of 0.1 μB stayed that lowers the cell by 3 meV, so the final runs start with no spin.", "tests": "Our sums gave free electrons' exact conductance within 1% in one, two and three dimensions, but they can miscount at a node or a small gap, usually upwards, unless the mesh there is very fine. Several metals' bulk conductances are within about 1% of those that a second code, our DFT code, gave by another method, and CoSi's and CuAl2's within 3%. A finer mesh moved most tested bulks' by at most about 1%. In six wires, of Cu, Ru, Mo, NiAl, CoSi and NbAs, a cutoff of 600 eV, 5 Å more vacuum or denser k-points in the self-consistent run moved r²SCAN's conductance by at most 1.3%, its excess energy by 0.2% and its work function by 0.09 eV (2%). Two other settings matter more. ", "lab_check": "The conductance hasn't been checked against measurements. The work functions missed our check, on 24 clean faces of ten elements, in films of 1.5 nm or more, against Derry, Kern and Worth's recommended values (as arXiv:1902.07811 quotes them). On average r²SCAN's were 0.28 eV (5.9%) off, PBEsol's 0.20 eV (4.2%) and RPBE's 0.41 eV (8.7%), mostly too low, where our mark was 5%. Their changes between faces were 38 to 43% off, against a mark of 35%, though about 89% had the right sign.", "doubts": ["Some of these results are doubtful; see the notes after them."], "results": {"r²SCAN": {"ballistic_conductance_along": {"[110]": {"in_quanta_of_2e2_over_h": 4.38, "per_area_of_the_cross_section_per_fOhm_m2": 0.282, "the_bulk's_per_fOhm_m2": 0.0516, "over_the_bulk's": 5.46, "quanta_with_the_chemical_potential_shifted_by_eV": {"-0.2": 5.03, "-0.1": 4.48, "+0.1": 3.76, "+0.2": 3.53}, "conductivity_over_the_bulk's_if_all_states_had_one_lifetime": 2.76}}, "density_of_states_at_the_chemical_potential_per_eV_and_atom_of_the_conductor": 0.415, "the_bulk's_density_of_states": 0.0328, "work_function_eV": 4.45, "excess_energy_eV_per_atom": 0.631, "excess_energy_per_nominal_surface_J_m2": 1.99}, "PBEsol": {"lengths_scaled_by": 0.994, "ballistic_conductance_along": {"[110]": {"in_quanta_of_2e2_over_h": 4.88, "per_area_of_the_cross_section_per_fOhm_m2": 0.318, "the_bulk's_per_fOhm_m2": 0.0516, "over_the_bulk's": 6.15, "quanta_with_the_chemical_potential_shifted_by_eV": {"-0.2": 4.65, "-0.1": 4.44, "+0.1": 3.59, "+0.2": 3.72}, "conductivity_over_the_bulk's_if_all_states_had_one_lifetime": 2.86}}, "density_of_states_at_the_chemical_potential_per_eV_and_atom_of_the_conductor": 0.514, "the_bulk's_density_of_states": 0.0335, "work_function_eV": 4.51, "excess_energy_eV_per_atom": 0.682, "excess_energy_per_nominal_surface_J_m2": 2.18}, "RPBE": {"lengths_scaled_by": 1.0073, "ballistic_conductance_along": {"[110]": {"in_quanta_of_2e2_over_h": 4.68, "per_area_of_the_cross_section_per_fOhm_m2": 0.297, "the_bulk's_per_fOhm_m2": 0.0509, "over_the_bulk's": 5.82, "quanta_with_the_chemical_potential_shifted_by_eV": {"-0.2": 5.15, "-0.1": 4.63, "+0.1": 3.67, "+0.2": 3.84}, "conductivity_over_the_bulk's_if_all_states_had_one_lifetime": 2.9}}, "density_of_states_at_the_chemical_potential_per_eV_and_atom_of_the_conductor": 0.5, "the_bulk's_density_of_states": 0.036, "work_function_eV": 4.33, "excess_energy_eV_per_atom": 0.542, "excess_energy_per_nominal_surface_J_m2": 1.68}, "PBEsol+SOC": {"lengths_scaled_by": 0.994, "ballistic_conductance_along": {"[110]": {"in_quanta_of_2e2_over_h": 4.33, "per_area_of_the_cross_section_per_fOhm_m2": 0.282, "the_bulk's_per_fOhm_m2": 0.0356, "over_the_bulk's": 7.91, "quanta_with_the_chemical_potential_shifted_by_eV": {"-0.2": 4.82, "-0.1": 4.32, "+0.1": 3.71, "+0.2": 3.35}, "conductivity_over_the_bulk's_if_all_states_had_one_lifetime": 4.45}}, "density_of_states_at_the_chemical_potential_per_eV_and_atom_of_the_conductor": 0.504, "the_bulk's_density_of_states": 0.0335}}, "agreement_on_the_conductance_per_area": {"[110]": {"range_across_methods_as_percent_of_their_mean": 12, "it_is": "above the bulk's in every method"}}, "inside_the_wire": {"about": "In r²SCAN. The shares of the conductance along [110] weigh each state by its projections on the atoms' spheres, which favour d orbitals.", "a_bond_joins_atoms_of_the_ideal_cut_within_A": 3.03, "percent_of_the_bulk's_bonds_lost": 18, "mean_change_in_a_bond's_length_percent": 2.9, "widest_distance_across_between_nuclei_A": 13.1, "percent_of_atoms_that_lost_a_bond": 56, "percent_of_the_conductance_on_those": 70}, "structure_in_r²SCAN": {"repeat_A": [[4.702, 0.0, 0.0]], "currents'_directions": {"[110]": [1.0, 0.0, 0.0]}, "atoms_A": [["P", 3.223, 6.107, 11.279], ["Ta", -0.265, 5.133, 9.333], ["Ta", 0.878, 6.073, 12.112], ["P", 2.109, 5.17, 8.321], ["P", 0.961, 3.813, 11.03], ["Ta", 2.028, 7.456, 9.447], ["Ta", 3.297, 3.615, 11.84], ["P", -0.315, 7.476, 8.528], ["P", 0.834, 8.471, 11.371], ["Ta", 2.211, 2.74, 9.109], ["Ta", 3.182, 8.528, 12.227], ["P", -0.165, 2.918, 8.211], ["P", 0.868, 5.939, 14.76], ["Ta", 3.271, 6.51, 6.54], ["P", 3.213, 8.315, 14.92], ["Ta", 0.999, 4.065, 6.363], ["P", 3.193, 1.139, 11.038], ["Ta", -0.421, 9.692, 9.64], ["Ta", 0.833, 1.496, 11.619], ["P", 1.9, 9.956, 8.699], ["Ta", 3.225, 5.942, 13.891], ["P", 0.916, 6.518, 5.552], ["P", 3.238, 3.33, 14.378], ["Ta", 0.921, 8.642, 6.731], ["Ta", 0.856, 8.377, 14.002], ["P", 3.342, 4.191, 5.382], ["P", 3.201, 11.097, 11.56], ["Ta", 0.076, 0.677, 9.041], ["Ta", 0.905, 3.689, 13.657], ["P", 3.311, 9.181, 6.248], ["P", 0.863, 11.044, 14.682], ["Ta", 3.341, 1.922, 6.291], ["Ta", 0.86, 10.743, 12.22], ["P", 2.42, 0.367, 8.093], ["Ta", 3.221, 10.603, 14.066], ["P", 0.949, 1.463, 5.705]]}, "notes_on_the_results": {"doubts": ["An atom moved by 1.8 Å from the ideal cut, so this has partly rebuilt itself, and may no longer have the named faces or the crystal's packing.", "One of PBEsol's two first relaxations ran out of steps, and might have ended lower."]}, "run_times": ["r²SCAN relaxation of a bulk crystal, in VASP, 2 runs (4 atoms): 54 to 181 s each on 16 vCPUs (AMD EPYC, Intel Xeon).", "r²SCAN bands of a bulk crystal, in VASP (4 atoms): 4,726 s on 32 vCPUs (Intel Xeon).", "PBEsol relaxation of a bulk crystal, in VASP, 2 runs (4 atoms): 17 to 97 s each on 16 vCPUs (AMD EPYC).", "PBEsol bands of a bulk crystal, in VASP (4 atoms): 1,688 s on 32 vCPUs (Intel Xeon).", "RPBE relaxation of a bulk crystal, in VASP, 2 runs (4 atoms): 16 to 93 s each on 16 vCPUs (AMD EPYC, Intel Xeon).", "RPBE bands of a bulk crystal, in VASP (4 atoms): 1,651 s on 32 vCPUs (Intel Xeon).", "PBEsol bands with spin–orbit coupling of a bulk crystal, in VASP (4 atoms): 15,539 s on 32 vCPUs (Intel Xeon).", "PBEsol relaxation of a wire, in VASP, which ended unfinished, 5 runs (36 atoms): 3,137 to 4,585 s each on 32 vCPUs (AMD EPYC, Intel Xeon).", "PBEsol relaxation of a wire, in VASP (36 atoms): 335 s on 32 vCPUs (Intel Xeon).", "r²SCAN relaxation of a wire, in VASP (36 atoms): 6,509 s on 32 vCPUs (Intel Xeon).", "r²SCAN single point of a wire, in VASP, 2 runs (36 atoms): 1,269 to 1,345 s each on 32 vCPUs (AMD EPYC, Intel Xeon).", "r²SCAN bands of a wire, in VASP (36 atoms): 3,959 s on 32 vCPUs (Intel Xeon).", "r²SCAN single point of a bulk crystal, in VASP (4 atoms): 210 s on 16 vCPUs (Intel Xeon).", "PBEsol bands of a wire, in VASP (36 atoms): 2,558 s on 32 vCPUs (AMD EPYC).", "PBEsol single point of a bulk crystal, in VASP (4 atoms): 154 s on 16 vCPUs (Intel Xeon).", "RPBE bands of a wire, in VASP (36 atoms): 2,668 s on 32 vCPUs (AMD EPYC).", "RPBE single point of a bulk crystal, in VASP (4 atoms): 152 s on 16 vCPUs (AMD EPYC).", "PBEsol bands with spin–orbit coupling of a wire, in VASP (36 atoms): 10,147 s on 32 vCPUs (AMD EPYC)."]}